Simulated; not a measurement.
{"formula": "Eu7Cl2F12", "space_group": "P-6", "property": "electronic permittivity and Born charges", "method": {"name": "HSE06 perturbation theory, with the ions held, on the structure from r²SCAN, in its magnetic order", "program": "dft", "known_error": "In our tests of HSE06 on 15 magnetic insulators, beside four in which it gave no value or didn't finish, the electronic permittivity was typically 6% from the measured one, and no crystal's mean error was much over 10%, except in two compounds of Eu, whose values were 20 and 51% too high."}, "notes": ["The indices and the reflectance, at normal incidence, hold well below the gap and above the vibrations, and the polarisability is by Clausius and Mossotti's relation. A single permittivity is a mean over directions, and the single index and the reflectance follow from the mean electronic permittivity. The principal indices are listed lowest first, and the birefringence is their spread.", "Tensors have x along a and y in the plane of a and b, and a Born tensor is that of the atom at its site's listed position, with a row for each direction of the field. An element's sites are numbered in the structure's order.", "The structure's stability wasn't tested in HSE06.", "The remaining notes are on the crystal's structure and ground state.", "r²SCAN can make the volume of a compound of divalent Eu 5% too small.", "r²SCAN puts europium's filled 4f states too high, so the real gap may be much wider than r²SCAN's.", "r²SCAN can choose the wrong magnetic order, or give one to a crystal that really has none."], "caution": "Some of these results are doubtful; see the notes after them.", "values": {"electronic_permittivity": 2.79, "refractive_index": 1.67, "principal_refractive_indices": [1.668, 1.668, 1.678], "birefringence": 0.009, "reflectance_below_the_gap": 0.063, "electronic_polarisability_Å3_per_formula_unit": 30.0, "electronic_permittivity_tensor": [[2.78, 0, 0], [0, 2.78, 0], [0, 0, 2.82]], "born_charges_e": [{"site": "Eu1", "mean": 2.62, "tensor": [[2.74, -0.02, 0], [0.02, 2.74, 0], [0, 0, 2.39]]}, {"site": "Eu2", "mean": 2.59, "tensor": [[2.52, -0.01, 0], [-0.01, 2.73, 0], [0, 0, 2.5]]}, {"site": "Eu3", "mean": 2.59, "tensor": [[2.47, 0.03, 0], [0.01, 2.65, 0], [0, 0, 2.66]]}, {"site": "Cl1", "mean": -1.15, "tensor": [[-1.06, -0.01, 0], [0.01, -1.06, 0], [0, 0, -1.32]]}, {"site": "Cl2", "mean": -1.13, "tensor": [[-1.06, 0.01, 0], [-0.01, -1.06, 0], [0, 0, -1.29]]}, {"site": "F1", "mean": -1.33, "tensor": [[-1.37, -0.09, 0], [-0.1, -1.43, 0], [0, 0, -1.2]]}, {"site": "F2", "mean": -1.32, "tensor": [[-1.44, 0.06, 0], [0.06, -1.3, 0], [0, 0, -1.23]]}, {"site": "F3", "mean": -1.32, "tensor": [[-1.3, -0.14, 0], [-0.12, -1.34, 0], [0, 0, -1.32]]}, {"site": "F4", "mean": -1.31, "tensor": [[-1.31, -0.01, 0], [-0.02, -1.3, 0], [0, 0, -1.33]]}]}, "structure": {"cell": {"a": 9.98, "c": 3.894}, "sites": [["Eu", "1a", 0, 0, 0], ["Eu", "3j", 0.4104, 0.1119, 0], ["Eu", "3k", 0.1148, 0.7119, 0.5], ["Cl", "1c", "1/3", "2/3", 0], ["Cl", "1f", "2/3", "1/3", 0.5], ["F", "3j", 0.1192, 0.2762, 0], ["F", "3j", 0.4303, 0.3688, 0], ["F", "3k", 0.0479, 0.4353, 0.5], ["F", "3k", 0.2153, 0.1203, 0.5]], "relaxed_in": "r²SCAN", "starting_structure": "a calculated one from the Materials Project"}, "ground_state": {"method": "r²SCAN", "program": "dft", "energy_above_hull_meV_per_atom": 0, "magnetic_order": "ferromagnetic", "kind_of_order_is_decided_in_this_method": false}, "notes_on_the_results": {"notes": ["Where the gap without exact exchange is narrow or closed, as it is here, HSE06's electronic permittivity can be far off.", "The remaining notes are on the crystal's structure and ground state.", "The magnetic order is undecided, since the lowest states are too close to rank with confidence.", "The gap depends on the order: in r²SCAN and on the same k-points, another state, with a net moment of 7.0 μB per formula unit, has a gap that is 0.14 eV wider."]}, "run_times": {"this_property": ["HSE06 single point (21 atoms, 54 k-points, spin-polarised): 3.7 min on 16 vCPUs (Intel Xeon).", "HSE06 DFPT permittivity and Born charges with their ground state (21 atoms, 54 k-points, further k-points of its own for the field's response, spin-polarised): 23 min on 32 vCPUs (Intel Xeon).", "Together these used 13 vCPU-hours."]}}